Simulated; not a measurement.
{"property": "binding of a point defect to a dislocation", "host": "GaP", "host_structure": "zinc-blende", "dislocation": "30° Shockley partial", "burgers_vector": "1/6⟨112⟩, 2.23 Å long", "line": "⟨110⟩", "glide_plane": "{111}", "core": "Ga core", "form": "glide set, with its core atoms paired along the line", "defect": "P vacancy", "series": ["Substitutes for P, and its vacancy, at the 30° Shockley partial (Ga core) in GaP, by defect", "P vacancy at the dislocations of GaP, by dislocation"], "definition": "The defect's energy in the perfect crystal less that at its best place found at the core, each over the same cell without it, so that a positive value means attraction. The defect is defined by the atoms added and removed, and may take any shape. The main value has the Fermi level at the middle of each method's own gap, and on each side the charge that HSE06 makes stable there, among those found. The cores' own bands keep their filling.", "cell": "A periodic cell of 576 atoms, 15.4 Å long along the line, has two straight dislocations of opposite sign, joined by a ribbon of intrinsic stacking fault. Each lies 19 Å from the nearest other, and the cell was strained to cancel its mean stress, except along the line. The two cores are chemically unlike, and can carry opposite charges, which shifts each one's electrostatic potential. One dislocation takes the defect.", "method": "Plane-wave PAW DFT in our DFT code, at 0 K, with no vibrations or spin–orbit coupling. Every run has a cutoff of 330 eV (the middle of its fade, and below the program's default for many elements) and Gaussian smearing of 0.01 eV. r²SCAN relaxed the structures, at its own lattice. The values in HSE06 and a dielectric-dependent r²SCAN hybrid (10.7% exact exchange, which is 1/ε∞ in r²SCAN) are single points on those. Each supercell's energy follows our DFT code's search for lower electronic states, magnetic ones included. The reference is a perfect supercell of 576 atoms with the same length along the line. Forces are under 0.02 eV/Å, at the k-point (¼, ¼, ¼). Charged cells have Kumagai and Oba's correction, with r²SCAN's static permittivity (a mean of 11.4), and the two cells are aligned by the potential at the atoms farthest from the cores. A charge counts only where our own test finds its carriers bound to the defect, and not spread through the cell or along a core. A carrier that only a hybrid's own relaxation would trap is missed.", "search": "At the core the learned potential PET-MAD made 68 relaxations, from unlike sites and from random leaps. At each charge of the main search another learned potential relaxed 48 starts. In 124 more in all, a neighbour had filled the vacancy. DFT relaxed 34 structures: the lowest of those and some sites picked for their strain or bonding, and at other charges its own lowest and some with a bond opened. The perfect crystal was searched likewise, with 26 in DFT.", "known_errors": "This kind of calculation missed its small check against measurements. In Si, r²SCAN binds neutral O 44% and neutral B 90% more strongly than measured, and neutral Au 53% more weakly, though measurements average over sites. A weaker check of sites, mostly against images of nitride alloys, passed with 9 of 10: in eight cases in GaN, AlN and diamond (four from one experiment) r²SCAN puts the solute on the observed side of the core, as its size alone would, and in GaN it picks the dislocation that gathers more Al, but not the one that gathers more Mg. Binding energies in other hosts, and the charge levels, are unchecked. In 15 repeats, a cell with 1.8 times the atoms changed r²SCAN's binding by 0.025 eV (3%) on average, and by up to 0.08 eV (20%) for a charged dopant in GaAs. In 5, a longer line changed it by 0.016 eV (1%) on average. In 29 random cases, two searches from different seeds, one twice as wide and neither with exchanges of atoms, gave main values within 0.05 eV in 25. For a vacancy and an interstitial in SiC they differed by 0.6 and 0.7 eV (19 and 66%). In 6 cases the energy at some charge differed by over 0.1 eV, so the other charges and the levels are less sure. On 67 bindings in 14 semiconductors, r²SCAN in VASP differed by 0.024 eV (2%) on average, and at most by 0.18 eV (43%), for Cu in InP. That leaves out five in which VASP ended in another spin state, and those in which it gave no value. In 58 tests of r²SCAN, PBEsol and RPBE on small cells, these settings gave forces within 0.5% of those at 600 eV with the default cores.", "doubts": ["A charged defect's binding here includes the electrostatic potential of a charged line, which depends on the distance to the other core, and in a real crystal on its screening."], "charge": {"at_the_core": 1, "in_the_perfect_crystal": 1}, "binding_energy_eV": {"r²SCAN": 1.14, "HSE06": 1.18, "dielectric-dependent r²SCAN hybrid": 1.18}, "agreement": "All find attraction. They span 0.04 eV, or 3% of their mean size.", "by_charge": {"+3": {"r²SCAN at the core": "2 Ga at 1.76–1.94 Å from the defect's middle, 0.0 μB, but not stable while the clean core is neutral, so the core itself may hold these carriers", "r²SCAN in the perfect crystal": "4 Ga at 2.87–2.88 Å from the defect's middle, 0.0 μB, and metastable, as freeing carriers to a band gains 0.21 eV"}, "+2": {"r²SCAN at the core": "2 Ga at 1.78–2.00 Å from the defect's middle, 1.0 μB, but not stable while the clean core is neutral, so the core itself may hold these carriers", "r²SCAN in the perfect crystal": "4 Ga at 2.62–2.65 Å from the defect's middle, 1.0 μB, and metastable, as freeing carriers to a band gains 0.16 eV"}, "+1": {"r²SCAN at the core": "2 Ga at 1.78–2.04 Å from the defect's middle, 0.0 μB", "r²SCAN in the perfect crystal": "4 Ga at 2.08–2.62 Å from the defect's middle, 0.0 μB", "binding_eV": {"r²SCAN": 1.14, "HSE06": 1.18}}, "0": {"r²SCAN at the core": "3 Ga at 1.70–2.30 Å from the defect's middle, 1.0 μB", "r²SCAN in the perfect crystal": "4 Ga at 2.04–2.27 Å from the defect's middle, 1.0 μB", "binding_eV": {"r²SCAN": 1.17}}, "−1": {"r²SCAN at the core": "4 Ga at 1.87–2.15 Å from the defect's middle, 0.0 μB", "r²SCAN in the perfect crystal": "4 Ga at 2.02 Å from the defect's middle, 0.0 μB", "binding_eV": {"r²SCAN": 1.13, "HSE06": 1.17}}, "−2": {"r²SCAN at the core": "1 Ga + 3 P at 1.55–2.50 Å from the defect's middle, 1.0 μB, but not stable while the clean core is neutral, so the core itself may hold these carriers", "r²SCAN in the perfect crystal": "4 Ga at 1.92–1.93 Å from the defect's middle, 1.0 μB"}, "−3": {"r²SCAN at the core": "1 Ga + 3 P at 1.92–2.47 Å from the defect's middle, 0.0 μB, but not stable while the clean core is neutral, so the core itself may hold these carriers", "r²SCAN in the perfect crystal": "3 P + 1 Ga at 2.14–2.21 Å from the defect's middle, 0.0 μB"}}, "charge_levels": {"about": "Transitions between the charges that count, in eV above the perfect crystal's valence edge, so with no shallow, hydrogen-like ones. HSE06 has only the charges that r²SCAN makes stable, or nearly so, in or near its gap, at the core or in the crystal. The core's are given only within the window in which the clean core stays neutral, as judged by the clean array's bands and by opening a bond to trap two carriers.", "r²SCAN": {"crystal's_gap": 1.85, "in_the_perfect_crystal": {"+1/−1": 0.86, "−1/−3": 1.53}, "window": [0.42, 1.47], "at_the_core": {"+1/−1": 0.86}, "binding_eV_with_the_Fermi_level_at_the_window's_ends": [1.14, 1.13]}, "HSE06": {"crystal's_gap": 2.23, "in_the_perfect_crystal": {"+3/+1": 0.17, "+1/−1": 1.14, "−1/−3": 1.91}, "window": [0.71, 1.96], "at_the_core": {"+1/−1": 1.14}, "binding_eV_with_the_Fermi_level_at_the_window's_ends": [1.18, 1.07]}}, "by_place": {"about": "r²SCAN's binding at each unlike place that it relaxed, with the charge +1 there and in the perfect crystal.", "columns": ["x from the core's middle (Å)", "y", "the clean site's volume (% over the crystal's)", "nearest atoms", "binding (eV)"], "rows": [[2.2, -0.3, 0.2, "2 Ga at 1.78–2.04 Å from the defect's middle", 1.14], [-2.0, -0.3, -0.6, "2 Ga at 1.76–2.01 Å from the defect's middle", 1.11], [-1.8, -0.2, -0.6, "4 Ga at 1.82–2.39 Å from the defect's middle", 1.03], [2.2, -0.3, 0.2, "3 Ga at 2.02–2.33 Å from the defect's middle", 0.98], [-2.0, -0.3, -0.6, "4 Ga at 1.97–2.41 Å from the defect's middle", 0.84], [-0.5, -3.3, 4.5, "2 Ga at 1.90–2.11 Å from the defect's middle", 0.64], [8.5, -9.8, 0.0, "3 Ga at 2.05–2.61 Å from the defect's middle", 0.01, "between the dislocations"]]}, "structures_in_r²SCAN": {"about": "Of the main states. Atoms are given in Å from the middle of the defect, with z along the line, and at the core y normal to {111}. The crystal's nearest neighbours are 2.36 Å apart.", "clean_core": {"period_ang": 7.71, "in_7.71_ang_of_line": {"rings_of_3_4_5_or_7_atoms": {"5": 3}, "atoms_without_their_four_usual_neighbours": {"Ga bonded to 1 Ga and 3 P": 2}}, "shortest_and_longest_bonds_ang": {"Ga–P": [2.32, 2.46], "Ga–Ga": [2.48, 2.48]}, "least_and_greatest_bond_angle_deg": [88, 128]}, "at_the_core": {"ang_from_the_core's_middle": 2.2, "side": "level with its middle", "clean_site's_Voronoi_volume_percent_over_the_crystal's": 0.2, "clean_site's_neighbours": {"Ga": 4}, "electron's_potential_energy_at_the_clean_site_over_the_far_atoms'_eV": 0.35, "nearest_atoms": "2 Ga at 1.78–2.04 Å from the defect's middle", "ang_off_its_site": 0.0, "host_atoms_that_moved_over_0.3_bonds": 0, "moment_added_to_the_cell_muB": 0.0, "charge_correction_eV": 0.07, "atoms": ["Ga -1.52 0.93 -0.01", "Ga 0.57 0.92 1.73", "Ga 1.23 0.93 -2.33", "Ga -0.43 -2.74 -0.51", "Ga -1.92 0.98 -2.59", "P 2.94 0.08 1.75", "P 0.72 -3.06 1.50", "P 1.20 3.19 -1.72", "P -0.24 0.09 3.83", "P -2.04 3.24 0.38", "P -3.79 0.10 0.75", "P 3.28 -0.03 -2.05", "P -0.18 0.03 -3.96", "P 1.15 3.22 2.14", "P 0.79 -3.17 -2.42", "Ga 3.00 -2.28 1.56", "Ga 0.11 4.09 0.27", "Ga -0.42 -2.25 3.46", "P -2.71 -3.10 -0.82"]}, "in_the_perfect_crystal": {"nearest_atoms": "4 Ga at 2.08–2.62 Å from the defect's middle", "ang_off_its_site": 0.0, "host_atoms_that_moved_over_0.3_bonds": 0, "moment_added_to_the_cell_muB": 0.0, "charge_correction_eV": 0.07, "atoms": ["Ga -1.00 0.59 1.73", "Ga -0.05 -2.09 0.10", "Ga 2.45 0.86 0.02", "Ga -1.25 0.86 -2.14", "P -1.08 3.02 1.87", "P 1.06 -3.04 -1.84", "P -3.30 -0.02 1.90", "P -2.21 -3.10 0.01", "P 0.00 -0.02 3.81", "P 1.09 -3.10 1.93", "P 3.33 -0.01 -1.94", "P 2.21 3.16 0.00", "P -1.10 3.16 -1.92", "P 0.02 -0.01 -3.87", "P 3.35 -0.02 1.96", "P -3.37 -0.02 -1.92"]}}, "run_times": ["r²SCAN relaxation of the host alone in the dipole's cell, with a search for lower electronic states, in our DFT code (576 atoms): 46 s on one H200.", "a search of a defect's sites and shapes, with the learned potential PET-MAD, 2 runs (576 atoms): 240 to 414 s each on 16 vCPUs (AMD EPYC, Intel Xeon).", "r²SCAN relaxation of the defect in the dipole's cell, with a search for lower electronic states, in our DFT code, 34 runs (575 atoms): 43 to 146 s each on one H100.", "relaxations with a learned potential, and not DFT, 22 runs (575 atoms): 4 to 13 s each on one shared H100.", "HSE06 single point of the defect in the dipole's cell, with a search for lower electronic states, in our DFT code, 6 runs (575 atoms): 89 to 98 s each on one H100.", "HSE06 single point of the host alone in the dipole's cell, with a search for lower electronic states, in our DFT code (576 atoms): 86 s on one H100.", "r²SCAN relaxation of carriers that the clean core traps, in the dipole's cell, with a search for lower electronic states, in our DFT code, 2 runs (576 atoms): 43 to 76 s each on one H100.", "HSE06 single point of carriers that the clean core traps, in the dipole's cell, with a search for lower electronic states, in our DFT code (576 atoms): 87 s on one H100.", "dielectric-dependent r²SCAN hybrid single point of the defect in the dipole's cell, with a search for lower electronic states, in our DFT code (575 atoms): 118 s on one H100.", "dielectric-dependent r²SCAN hybrid single point of the host alone in the dipole's cell, with a search for lower electronic states, in our DFT code (576 atoms): 116 s on one H200.", "r²SCAN relaxation of the host alone in the perfect supercell, with a search for lower electronic states, in our DFT code (576 atoms): 35 s on one H200.", "r²SCAN relaxation of the defect in the perfect supercell, with a search for lower electronic states, in our DFT code, 26 runs (575 atoms): 41 to 197 s each on one H100.", "HSE06 single point of the defect in the perfect supercell, with a search for lower electronic states, in our DFT code, 5 runs (575 atoms): 85 to 93 s each on one H100.", "HSE06 single point of the host alone in the perfect supercell, with a search for lower electronic states, in our DFT code (576 atoms): 79 s on one H200.", "dielectric-dependent r²SCAN hybrid single point of the defect in the perfect supercell, with a search for lower electronic states, in our DFT code (575 atoms): 118 s on one H100.", "dielectric-dependent r²SCAN hybrid single point of the host alone in the perfect supercell, with a search for lower electronic states, in our DFT code (576 atoms): 112 s on one H200."]}